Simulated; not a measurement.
{"formula": "ZrTiAs2", "space_group": "P6_3mc", "property": "relaxed structure and formation energy", "method": {"name": "r²SCAN", "program": "dft", "known_error": "On compounds other than oxides and halides in our tests, it missed measured formation enthalpies by 0.06 eV per atom and volumes by 1.6% on average. Its competing phases and elements may have used one too. Put on one zero, their energies agreed within 0.13 meV per atom in nine of ten, but about one magnetic run in fifty ended in another state."}, "notes": ["A learned potential took the relaxation's first steps, and DFT finished it. No distortion of lower symmetry was looked for, except any that an order of spins or orbitals brings, so the crystal may be unstable against one.", "The hull is built from a list of measured and predicted phases of these elements, in the same method. Most of those were relaxed by a learned potential and then loosely by DFT, which in a few left the potential's cell as it was.", "In our tests the cohesive energies of 22 transition metals missed by 0.4 eV per atom on average, and a compound carries its elements' errors in proportion.", "The states at the Fermi level are averaged over about 0.1 eV.", "A label such as As1 counts that element's sites, in the structure's order.", "Our list of phases has no other structure of this formula, so none was compared."], "structure": {"cell": {"a": 3.742, "c": 12.451}, "sites": [["Zr", "2b", "1/3", "2/3", 0], ["Ti", "2b", "1/3", "2/3", 0.2659], ["As", "2a", 0, 0, 0.3729], ["As", "2b", "1/3", "2/3", 0.6393]], "relaxed_in": "r²SCAN", "before_relaxation": {"source": "a calculated one from the Open Quantum Materials Database", "space_group": "P6_3mc", "cell": {"a": 3.747, "c": 12.503}, "sites": [["Zr", "2b", "1/3", "2/3", 0], ["Ti", "2b", "1/3", "2/3", 0.2662], ["As", "2a", 0, 0, 0.3726], ["As", "2b", "1/3", "2/3", 0.6403]]}}, "values": {"formation_energy_eV_per_atom": -1.187, "energy_above_hull_meV_per_atom": 9, "cohesive_energy_eV_per_atom": 5.22, "band_gap_eV": 0.0, "states_at_fermi_level_per_eV_per_atom": 0.41, "unenhanced_sommerfeld_coefficient_mJ_per_K2_per_mol_of_atoms": 0.96, "density_g_per_cm3": 6.35, "volume_Å3_per_atom": 18.87, "magnetic_order": "none", "dimensions_of_bonding": 3, "is_polar": true, "nearest_neighbours_Å": {"Ti–As": 2.54, "Zr–As": 2.68}, "neighbours": {"Zr": "6 As (3 at 2.68 and 3 at 2.77 Å), 4 Ti (1 at 3.31 and 3 at 3.63 Å) and 6 Zr at 3.74 Å [ZrAs₆ octahedron, angles 85 to 93°]", "Ti": "6 As (3 at 2.54 and 3 at 2.67 Å) and 4 Zr (1 at 3.31 and 3 at 3.63 Å) [TiAs₆ octahedron, angles 88 to 95°]", "As1": "3 Ti at 2.54 Å and 3 Zr at 2.68 Å", "As2": "3 Ti at 2.67 Å and 3 Zr at 2.77 Å"}, "shortest_distances_of_other_pairs_Å": {"Ti–Ti": 3.74}, "lowest_mixture_of_other_formulas": [{"formula": "TiAs", "space_group": "P6_3/mmc", "share_of_atoms": 0.5, "formation_energy_eV_per_atom": -1.06, "structure_is_from": "the Materials Project"}, {"formula": "ZrAs", "space_group": "P6_3/mmc", "share_of_atoms": 0.5, "formation_energy_eV_per_atom": -1.332, "structure_is_from": "the Materials Project"}], "energy_above_that_mixture_meV_per_atom": 9}, "notes_on_the_results": {"notes": ["Through its 6 As, Zr shares a face with 1 Ti, edges with 6 Zr and 3 Ti, and corners with 9 Ti. Through its 6 As, Ti shares a face with 1 Zr, edges with 3 Zr and 6 Ti, and corners with 9 Zr.", "The formation energy is relative to ω-Zr (lower in r²SCAN than its usual form), ω-Ti (lower in r²SCAN than its usual form) and black As (not its usual form).", "The relaxed crystal is itself among the listed phases, one from OQMD.", "No lower state came from starting with parallel or opposed spins."]}, "run_times": {"relaxation_and_ground_state": ["The learned potential PET-MAD, first guess at the structure, which DFT may not use (8 atoms): 14 s on 4 vCPUs (AMD EPYC).", "r²SCAN single point, 11 runs: from 10 s (8 atoms, 300 k-points, spin-polarised, light settings) to 1.8 min (16 atoms, 150 k-points, spin-polarised, light settings) on 4 vCPUs, summing to 4.9 min.", "r²SCAN relaxation (8 atoms, 300 k-points, 5 steps): 11 s on 4 vCPUs (AMD EPYC).", "r²SCAN single point with band energies (8 atoms, 484 k-points, bands at 144 k-points): 19 s on 4 vCPUs (AMD EPYC 9R45).", "Together these used 23 vCPU-minutes."]}}